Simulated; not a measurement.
{"formula": "Rb2CuVS4", "space_group": "Fddd", "property": "relaxed structure and ground state", "method": {"name": "r²SCAN", "program": "ABINIT 10.8.3", "in_general": "The crystal is relaxed with density functional theory in ABINIT, a plane-wave PAW code, using r²SCAN, a meta-GGA functional, with spin. DFT starts from a learned potential's guess (PET-MAD or PET-OMat) where that lies near the starting structure, and from the starting structure too where the guess goes far. A few collinear magnetic orders are tried wherever a moment survives, and the relaxation keeps the starting symmetry unless such an order lowers it. All this is at 0 K, for perfectly ordered crystals, without zero-point energy, spin–orbit coupling, a Hubbard U or long-range dispersion forces. ABINIT's PAW files are the JTH set, which was made with PBE."}, "structure": {"origin_choice": 2, "cell": {"a": 5.43, "b": 13.482, "c": 23.68}, "sites": [["Rb", "16g", 0.125, 0.125, 0.4469], ["Cu", "8a", 0.125, 0.125, 0.125], ["V", "8b", 0.125, 0.125, 0.625], ["S", "32h", 0.1069, 0.2817, 0.9275]], "relaxed_in": "r²SCAN", "starting_structure": "a measured one from the Crystallography Open Database", "before_relaxation": {"space_group": "Fddd", "origin_choice": 2, "cell": {"a": 5.448, "b": 13.31, "c": 23.431}, "sites": [["Rb", "16g", 0.125, 0.125, 0.4469], ["Cu", "8a", 0.125, 0.125, 0.125], ["V", "8b", 0.125, 0.125, 0.625], ["S", "32h", 0.105, 0.2802, 0.9284]]}}, "values": {"volume_Å3_per_atom": 27.09, "density_g_per_cm3": 3.17, "formation_energy_eV_per_atom": -1.215, "band_gap_eV": 1.44, "least_direct_gap_eV": 1.72, "magnetic_order": "none"}, "measured": ["Measured at 293 K: a = 5.448 Å, b = 13.310 Å and c = 23.431 Å (Rumpf et al., European Journal of Solid State and Inorganic Chemistry 34, 1187, 1997; COD 4030899). The relaxed volume is 2.0% larger. In the measured cell, the relaxed fractional coordinates put every atom within 0.04 Å of its measured place."], "notes_on_the_results": {"notes": ["Relaxed Rb₂CuVS₄: space group Fddd, 16 atoms in the primitive cell, 27.09 Å³ per atom, 3.17 g/cm³", "Neighbours: Rb has 8 S at 3.39 to 3.63 Å. Cu has 4 S at 2.29 Å and 2 V at 2.71 Å [CuS₄ tetrahedron, angles 101 to 114°]. V has 4 S at 2.17 Å and 2 Cu at 2.71 Å [VS₄ tetrahedron]. S has 1 V at 2.17 Å, 1 Cu at 2.29 Å (V–S–Cu 75°) and 4 Rb at 3.39 to 3.63 Å.", "Formation energy: −1.215 eV per atom, from bcc Rb (space group Im-3m), fcc Cu (space group Fm-3m), bcc V (space group Im-3m) and orthorhombic S₈ (space group Fddd).", "Magnetism: no moments survive from a start with parallel spins.", "Band gap (r²SCAN): 1.44 eV, indirect, from a point near k = (0.49, 0, 0) to Γ. The least direct gap is 1.72 eV, at a point near k = (0.44, 0, 0). Here k is in the reciprocal axes of the conventional cell."]}, "run_times": {"this_calculation": ["ABINIT, r²SCAN single point, 2 runs (16 atoms): 9.9 min (15 k-points, spin-polarised, light settings) and 15 min (81 k-points) on 16 vCPUs (Intel Xeon).", "The learned potential PET-OMat, finite-difference Hessian to precondition DFT's relaxation (16 atoms): 11 s on 4 vCPUs (AMD EPYC).", "ABINIT, r²SCAN relaxation (16 atoms, 15 k-points, 3 steps): 15 min on 16 vCPUs (Intel Xeon).", "ABINIT, r²SCAN single point with band energies (16 atoms, 20 k-points, bands at 107 k-points): 16 min on 16 vCPUs (Intel Xeon).", "Together these used 15 vCPU-hours."]}}